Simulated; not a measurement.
{"formula": "SrCoZn", "space_group": "Imma", "property": "magnetocrystalline anisotropy and orbital moments", "method": {"name": "r²SCAN with spin–orbit coupling, in the projected form, by second variation, summed by tetrahedra, without the spins' canting", "program": "dft", "known_error": "On 20 ferromagnetic metals in our tests, given their measured structures and orders, it had the measured easy direction for 16 and the anisotropy constant within a factor of two for 10, but another order can reverse its sign. r²SCAN has no unique form for spins that can tilt. On 60 random magnets with small cells, in the DFT code but with smearing, older PAW data and coarser k-meshes, the spin–orbit part in its multicollinear form, which we trust less, differed from the projected form's by a median of 21%, and had the other sign for 6."}, "notes": ["These values belong to the calculated collinear order, which may well not be the real one, and another order would have others.", "The anisotropy field is 2K/M, the magnetic hardness is √(K/μ₀M²), and the bound on the energy product is for a coercivity as large as that field.", "The anisotropy is for 0 K, and includes the dipolar energy. We haven't tested the orbital moments against measurements.", "The remaining notes are on the crystal's structure and ground state.", "r²SCAN puts the magnetic metals Cr, Fe and Co too low in energy beside many of their compounds, so one that has been made can seem unstable, most of all where that element is among its competing phases.", "r²SCAN can give a metal moments that are too large, or that the real one lacks, and can choose the wrong order."], "values": {"anisotropy_constant_MJ_per_m3": 0.12, "anisotropy_energy_meV_per_magnetic_atom": 0.044, "easy_axis": "b", "hard_axis": "a", "direction_is_clear_of_the_k_point_error": true, "anisotropy_field_T": 1.3, "magnetic_hardness_parameter": 1.66, "bound_on_the_energy_product_kJ_per_m3": 11, "spin_magnetisation_T": 0.23, "orbital_moments_μB": {"spins along b": {"Sr": 0.001, "Co": 0.095, "Zn": -0.004}, "spins along c": {"Sr": -0.002, "Co": 0.082, "Zn": 0.0}}}, "structure": {"cell": {"a": 5.283, "b": 5.59, "c": 8.099}, "sites": [["Sr", "4e", 0, 0.25, 0.6232], ["Co", "4c", 0.25, 0.25, 0.25], ["Zn", "4a", 0, 0, 0]], "relaxed_in": "r²SCAN", "starting_structure": "a guess, made by putting other elements into a known structure and scaling its cell"}, "ground_state": {"method": "r²SCAN", "program": "dft", "energy_above_hull_meV_per_atom": 298, "magnetic_order": "ferromagnetic"}, "notes_on_the_results": {"notes": ["Spin–orbit coupling is added to the collinear state by second variation. In r²SCAN the spin moments within atomic spheres are Sr −0.10, Co 1.71, Zn −0.07 μB.", "The easiest direction is b. Spins along c cost 0.044 meV per magnetic atom more, and along a, the hardest, 0.075. The barrier between the first two is K = 0.118 MJ/m³, to within about 0.010 from the k-points and how they are summed.", "In meV per magnetic atom, the energy along c less that along b is made of +0.047 from spin–orbit coupling in second variation with smearing, −0.001 from removing the smearing and −0.001 from the dipolar fields between the atoms (without a sample's shape). Half the change in each element's spin–orbit energy is Sr −0.019, Co +0.050, Zn +0.017. That splits what two elements cause together equally between them, and would add up to the first part if second order were exact.", "Orbital moments are means over a site's atoms, projected on orthogonalised (Löwdin) atomic orbitals, in second variation, and positive where parallel to the atom's spin.", "The dipolar part is summed over the spin density of the run without spin–orbit coupling. It leaves out each atom's field on itself, taking an atom to be all the points that lie nearest to it. With touching spheres as the atoms, it would be −0.002 meV per magnetic atom, in place of −0.001.", "In its projected form, r²SCAN sees the spin density only along the direction that is being tested, so a tilt of the spins away from that direction has no exchange field. Symmetry lets the spins cant when they lie along some of these directions. The projected form leaves out the energy of that canting, which can exceed the whole anisotropy, and reverse its sign.", "The finest k-mesh has 2,744 points. The directions' energies are summed on it by tetrahedra, which have no smearing but converge more slowly with the k-mesh. The density, the spin and orbital moments and the elements' shares have a Gaussian smearing of 0.1 eV. The PAW data and the cutoff, of 561 eV, are the defaults of the DFT code."]}, "run_times": {"this_property": ["r²SCAN single point (6 atoms, 7×7×7 k-mesh, spin-polarised): 14 s on 4 vCPUs (Intel Xeon).", "NumPy and SciPy, dipolar sum over the spin density: 2 s on 4 vCPUs (Intel Xeon).", "r²SCAN single point with force-theorem magnetic anisotropy, continued from the converged state (6 atoms, 7×7×7 k-mesh, 14×14×14 k-mesh for the non-self-consistent bands, spin-polarised): 1.7 min on 4 vCPUs (Intel Xeon).", "Together these used 8.0 vCPU-minutes."]}}